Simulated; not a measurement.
{"formula": "CoF2", "space_group": "P4_2/mnm", "property": "Raman spectrum", "method": {"name": "harmonic modes at Γ, from force constants by displacements in r²SCAN+U", "program": "The DFT code, with our own scripts for the modes and their symmetries", "known_error": "In our tests on 11 magnets with a gap, ten of them with a U, half of 62 measured Raman lines were met within 1.2%, and nine in ten within 3.8%."}, "notes": ["Only a few kinds of bond are examined in naming a mode's motion, so it may also stretch others.", "Scattering by magnons is left out.", "The remaining notes are on the crystal's structure and ground state.", "In our tests on five chlorides and bromides, the gap in r²SCAN with a U was up to 1.5 eV too narrow. We have tested no fluoride, whose gap may be several eV too narrow.", "r²SCAN+U can choose the wrong magnetic order, or give one to a crystal that really has none."], "structure": {"cell": {"a": 4.69, "c": 3.189}, "sites": [["Co", "2a", 0, 0, 0], ["F", "4f", 0.3043, 0.3043, 0]], "relaxed_in": "r²SCAN+U (U = 2.3 eV on Co)", "starting_structure": "a measured one from the Crystallography Open Database"}, "values": {"lines_allowed_by_symmetry": 4, "strongest_line_cm-1": null, "strongest_line_percent_of_area": null, "strongest_line_efficiency_1e-9_per_cm_per_sr": null, "total_efficiency_1e-9_per_cm_per_sr": null, "lines": [{"frequency_cm-1": 57, "symmetry": "B1g", "kinetic_energy_and_motion": "F 100%"}, {"frequency_cm-1": 269, "symmetry": "Eg", "kinetic_energy_and_motion": "F 100%"}, {"frequency_cm-1": 383, "symmetry": "A1g", "kinetic_energy_and_motion": "F 100%; stretches Co–F"}, {"frequency_cm-1": 516, "symmetry": "B2g", "kinetic_energy_and_motion": "F 100%; stretches Co–F"}], "optical_modes_by_where_symmetry_allows_them": {"Raman": "A1g + B1g + B2g + Eg", "infrared": "A2u + 3Eu", "neither Raman nor infrared": "A2g + 2B1u"}}, "ground_state": {"method": "r²SCAN+U", "program": "dft", "energy_above_hull_meV_per_atom": 0, "magnetic_order": "antiferromagnetic"}, "notes_on_the_results": {"notes": ["The lines' areas aren't calculated. The DFT code gives a magnet's only in a GGA, and in PBEsol without a U this one has no gap, or almost none.", "A separate calculation of its harmonic spectrum, by frozen waves, found no imaginary mode at its own wavevectors."]}, "run_times": {"this_property": ["r²SCAN+U finite-difference Γ-point phonons with their ground state (6 atoms, 175 k-points, spin-polarised): 85 s on 16 vCPUs (AMD EPYC).", "PBEsol single point (6 atoms, 175 k-points, spin-polarised): 8 s on 4 vCPUs (AMD EPYC).", "Together these used 23 vCPU-minutes."]}}